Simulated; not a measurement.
{"formula": "C10H10BrClN2OS", "space_group": "P-1", "property": "relaxed structure and formation energy", "method": {"name": "r²SCAN+rVV10", "program": "dft", "known_error": "On molecular and organic crystals with hydrogen in our tests, none with a Hubbard U, it put 14 formation energies 0.1 eV per atom below their measured enthalpies, and made volumes 5% too small, on average. Its competing phases and elements may have used any of our builds. Put on one zero, their energies agreed within 0.13 meV per atom in nine of ten, but about one magnetic run in fifty ended in another state."}, "notes": ["The hull is built from a list of measured and predicted phases of these elements, in the same method. Most of those were relaxed by a learned potential and then loosely by DFT, which in a few left the potential's cell as it was.", "The formation energy leaves out zero-point energy, which matters with so much hydrogen, and in our tests those of compounds rich in N–H bonds lay 0.06 to 0.19 eV per atom below their measured enthalpies.", "The cohesive energy is relative to free atoms, and not to free molecules.", "An organic compound can lie far above the hull and still keep, since its bonds change only over high barriers.", "The groups are judged by their atoms' distances, and leave out bonds to metals.", "A label such as C1 counts that element's sites, in the structure's order.", "Our list of phases has no other structure of this formula, so none was compared.", "In a crystal of molecules, the gap in r²SCAN+rVV10 was typically 35 to 45% narrower than by G₀W₀ in our tests."], "structure": {"cell": {"a": 5.307, "b": 8.123, "c": 13.541, "alpha": 92.9, "beta": 95.34, "gamma": 92.01}, "sites": [["C", "2i", -0.0093, 0.3696, 0.3394], ["C", "2i", 0.1303, 0.7403, 0.5906], ["C", "2i", 0.1779, 0.9138, 0.6356], ["C", "2i", 0.263, 0.6331, 0.0658], ["C", "2i", 0.2767, 0.1922, 0.9158], ["C", "2i", 0.3572, 0.567, 0.3314], ["C", "2i", 0.352, 0.6963, 0.9821], ["C", "2i", 0.3663, 0.2572, 0.832], ["C", "2i", 0.4021, 0.6539, 0.1588], ["C", "2i", 0.4157, 0.2176, 0.0075], ["H", "2i", 0.0227, 0.7404, 0.5179], ["H", "2i", 0.082, 0.5657, 0.0602], ["H", "2i", 0.0977, 0.1225, 0.909], ["H", "2i", 0.1289, 0.5047, 0.2117], ["H", "2i", 0.2701, 0.4409, 0.4509], ["H", "2i", 0.2731, 0.9151, 0.7104], ["H", "2i", 0.3151, 0.6905, 0.5787], ["H", "2i", 0.2859, 0.9891, 0.5891], ["H", "2i", 0.245, 0.6783, 0.9101], ["H", "2i", 0.2559, 0.239, 0.761], ["O", "2i", 0.1, 0.6228, 0.7468], ["N", "2i", 0.2047, 0.4588, 0.3788], ["N", "2i", 0.2906, 0.5756, 0.2346], ["S", "2i", 0.403, 0.3291, 0.6005], ["Br", "2i", 0.2862, 0.1372, 0.1229], ["Cl", "2i", 0.1186, 0.9854, 0.3544]], "relaxed_in": "r²SCAN+rVV10", "before_relaxation": {"source": "a measured one from the Crystallography Open Database", "space_group": "P-1", "cell": {"a": 5.39, "b": 8.37, "c": 13.737, "alpha": 91.21, "beta": 96.42, "gamma": 92.73}, "sites": [["C", "2i", 0.0021, 0.3627, 0.337], ["C", "2i", 0.1149, 0.7461, 0.5923], ["C", "2i", 0.17, 0.913, 0.6359], ["C", "2i", 0.2717, 0.632, 0.0666], ["C", "2i", 0.282, 0.1947, 0.9131], ["C", "2i", 0.3577, 0.5615, 0.3284], ["C", "2i", 0.3612, 0.6958, 0.985], ["C", "2i", 0.3732, 0.2605, 0.8312], ["C", "2i", 0.4023, 0.6505, 0.1578], ["C", "2i", 0.4156, 0.2187, 0.0035], ["H", "2i", 0.0022, 0.7509, 0.5324], ["H", "2i", 0.1182, 0.5749, 0.0595], ["H", "2i", 0.1311, 0.1347, 0.9066], ["H", "2i", 0.165, 0.51, 0.209], ["H", "2i", 0.258, 0.442, 0.438], ["H", "2i", 0.2667, 0.9073, 0.6996], ["H", "2i", 0.2689, 0.7024, 0.5759], ["H", "2i", 0.269, 0.9749, 0.5939], ["H", "2i", 0.2713, 0.6807, 0.9234], ["H", "2i", 0.2838, 0.2447, 0.7695], ["O", "2i", 0.0855, 0.6309, 0.7481], ["N", "2i", 0.21, 0.4537, 0.3761], ["N", "2i", 0.2931, 0.5705, 0.2333], ["S", "2i", 0.4083, 0.3362, 0.604], ["Br", "2i", 0.2857, 0.1353, 0.1159], ["Cl", "2i", 0.1113, 0.9904, 0.3513]]}}, "values": {"formation_energy_eV_per_atom": -0.153, "energy_above_hull_meV_per_atom": 272, "cohesive_energy_eV_per_atom": 4.72, "band_gap_eV": 2.61, "gap_is_direct": false, "least_direct_gap_eV": 2.67, "density_g_per_cm3": 1.84, "volume_Å3_per_atom": 11.15, "magnetic_order": "none", "covalent_groups_of_non_metals_per_formula_unit": {"C10H10BrClN2OS": 1}, "dimensions_of_bonding": 0, "is_polar": false, "nearest_neighbours_Å": {"H–N": 1.03, "C–H": 1.08, "C–O": 1.23, "C–N": 1.33, "C–C": 1.38, "C–S": 1.68, "C–Cl": 1.81, "C–Br": 1.9}, "neighbours": {"C1": "1 O at 1.23 Å, 1 N at 1.37 Å and 1 C at 1.51 Å", "C2": "2 H at 1.09 and 1.10 Å (107° apart) and 2 C at 1.51 Å (C–C–C 111°)", "C3": "2 H at 1.09 Å (110° apart), 1 C at 1.51 Å and 1 Cl at 1.81 Å (C–C–Cl 111°)", "C4, C5, C7 and C8": "1 H at 1.08 Å and 2 C at 1.38 to 1.40 Å (C–C–C 118 to 121°)", "C6": "2 N at 1.33 and 1.39 Å (114° apart) and 1 S at 1.68 Å", "C9": "2 C at 1.40 Å and 1 N at 1.40 Å", "C10": "2 C at 1.39 Å (121° apart) and 1 Br at 1.90 Å", "H1, H2, H3, H6, H7, H8, H9 and H10": "1 C at 1.08 to 1.10 Å", "H4": "1 N at 1.03 Å, facing 1 O at 1.72 Å (N–H···O 143°)", "H5": "1 N at 1.03 Å, facing 1 S at 2.32 Å (N–H···S 165°)", "O": "1 C at 1.23 Å", "N1 and N2": "1 H at 1.03 Å and 2 C at 1.33 to 1.40 Å (C–N–C 128 to 133°)", "S": "1 C at 1.68 Å", "Br": "1 C at 1.90 Å", "Cl": "1 C at 1.81 Å"}, "lowest_mixture_of_other_formulas": [{"formula": "C", "share_of_atoms": 0.385}, {"formula": "NH4Br", "space_group": "P-43m", "share_of_atoms": 0.231, "formation_energy_eV_per_atom": -0.6, "structure_is_from": "the Materials Project"}, {"formula": "NH4Cl", "space_group": "P-43m", "share_of_atoms": 0.231, "formation_energy_eV_per_atom": -0.706, "structure_is_from": "the Materials Project"}, {"formula": "H2O", "space_group": "R-3", "share_of_atoms": 0.115, "formation_energy_eV_per_atom": -1.067, "structure_is_from": "the Materials Project"}, {"formula": "S", "share_of_atoms": 0.038}], "energy_above_that_mixture_meV_per_atom": 272}, "measured": ["Measured at an unlisted temperature: a = 5.390 Å, b = 8.370 Å, c = 13.737 Å, α = 91.21°, β = 96.42° and γ = 92.73° (Abosadiya et al., Acta Crystallographica E, 2014; COD 2239586). The relaxed volume is 5.7% smaller. In the measured cell, the relaxed fractional coordinates put every atom but H within 0.11 Å of its measured place, and every H within 0.28 Å. A measured place of H is often rough, above all where it was found with X-rays, which hardly see H and put it too near the atom that it is bonded to."], "notes_on_the_results": {"notes": ["DFT reaches this structure both by itself and after a learned potential has taken the relaxation's first steps. No distortion of lower symmetry was looked for, except any that an order of spins or orbitals brings, so the crystal may be unstable against one.", "Its volume ends 6% smaller than in the measured structure from which it began. The calculation leaves out thermal and zero-point expansion.", "The strongest bonds, judged by their lengths, form separate C₁₀H₁₀ON₂SBrCl groups, and the shortest contact between those is H–H at 2.01 Å. Between atoms other than H it is C–C at 3.27 Å.", "The formation energy is relative to graphite, H₂ molecules, O₂ molecules, N₂ molecules, orthorhombic S₈, solid Br₂ and Cl₂ molecules.", "No moments survive from a start with parallel spins.", "The band gap is indirect, from the zone-boundary point k = (0.5, −0.5, 0) to the zone-boundary point k = (0.5, 0, 0). The least direct gap lies at the zone-boundary point k = (0.5, 0, 0). Here k is in the reciprocal axes of the conventional cell."]}, "run_times": {"relaxation_and_ground_state": ["The learned potential PET-MAD, first guess at the structure, which DFT may not use (52 atoms): 34 s on 4 vCPUs (AMD EPYC).", "r²SCAN+rVV10 single point, 2 runs (52 atoms, spin-polarised): 12 s (16 k-points) and 14 s (18 k-points) on 16 vCPUs (AMD EPYC).", "r²SCAN+rVV10 relaxation, 5 runs (52 atoms): from 9 s (12 k-points, 3 steps) to 35 s (16 k-points, 15 steps) on 16 vCPUs (AMD EPYC), summing to 97 s.", "r²SCAN+rVV10 single point with band energies, 3 runs (52 atoms, 20 k-points): from 11 s (bands at 15 k-points) to 23 s (bands at 82 k-points) on 16 vCPUs, summing to 51 s.", "Together these used 49 vCPU-minutes."]}}